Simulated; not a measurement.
{"formula": "Y2MgCo2", "space_group": "P4/mbm", "property": "Bader charges", "method": {"name": "r²SCAN, with Bader's analysis of the density", "program": "our DFT code", "known_error": "In our tests on over 100 crystals, our DFT code's and VASP's mean charges of an element differed by 0.01 e in the median, and by about 0.3 e at most, in perchlorates, where our DFT code's match a calculation with all the electrons."}, "notes": ["A Bader charge is not an oxidation state: in a salt it's usually smaller, and in an alloy it also counts how the atoms share the space.", "Our own script averages the atoms' charges, and gives any maximum of the density on a bond between two like atoms of a non-metal or metalloid to those atoms.", "Electrons between the atoms, as in an electride, count as an atom's unless the density has a maximum there.", "The remaining notes are on the crystal's structure and ground state.", "r²SCAN puts the magnetic metals Cr, Fe and Co too low in energy beside many of their compounds, so one that has been made can seem unstable, most of all where that element is among its competing phases.", "r²SCAN can give a metal moments that are too large, or that the real one lacks, and can choose the wrong order."], "caution": "The crystal's structure or ground state is in some doubt; see the notes after the results.", "structure": {"cell": {"a": 7.502, "c": 3.725}, "sites": [["Y", "4g", 0.1802, 0.6802, 0], ["Mg", "2b", 0, 0, 0.5], ["Co", "4h", 0.3933, 0.8933, 0.5]], "relaxed_in": "r²SCAN", "starting_structure": "a calculated one from the Alexandria database"}, "values": {"mean_charges_e": {"Y": 1.44, "Mg": 0.84, "Co": -1.86}, "mean_basin_volumes_Å3": {"Y": 17.4, "Mg": 13.7, "Co": 28.2}}, "ground_state": {"method": "r²SCAN", "program": "our DFT code", "energy_above_hull_meV_per_atom": 75, "magnetic_order": "antiferromagnetic"}, "notes_on_the_results": {"notes": ["The remaining notes are on the crystal's structure and ground state.", "Another structure of this formula, one built by analogy with a form of Y₂Co₂Cd, in space group Cmmm, lies 70 meV per atom below the crystal."]}, "run_times": {"this_property": ["Our DFT code, r²SCAN single point with Bader charges (10 atoms, 448 k-points, spin-polarised): 40 s on 16 vCPUs (Intel Xeon)."]}}